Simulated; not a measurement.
{"formula": "Ag3(AsO4)2", "space_group": "P2_1/c", "property": "electric field gradients and quadrupole couplings", "method": {"name": "r²SCAN", "program": "dft", "known_error": "In our tests on 74 crystals, none a known magnet or with a U, 83 quadrupole couplings lay typically 10% from the measured ones, but small ones can be far off, and in four salts with nearly degenerate d orbitals Fe's Mössbauer splittings were mostly 1.6 to 3 times too large."}, "notes": ["The gradients are for atoms at rest. Vzz is the tensor's principal value of largest size. A coupling is the size of eQVzz/h, for the isotope's tabulated quadrupole moment Q (Stone, IAEA, INDC(NDS)-0833, 2021). A site's number counts its element's sites in the structure's order.", "The gradients are those of the magnetic state, whose order, uneven filling of the orbitals or slight distortion can give a site a gradient or an asymmetry that the structure's symmetry forbids. Where it makes a site's atoms differ, the largest is given. An NQR line leaves out the hyperfine field of that order, which would split it.", "The remaining notes are on the crystal's structure and ground state.", "r²SCAN can choose the wrong magnetic order, or give one to a crystal that really has none."], "caution": "Some of these results are doubtful; see the notes after them.", "values": {"sites": {"Ag1": {"Vzz_1e21_V_per_m2": 3.27, "asymmetry": 0.17}, "Ag2": {"Vzz_1e21_V_per_m2": 8.8, "asymmetry": 0.91}, "As": {"Vzz_1e21_V_per_m2": -6.34, "asymmetry": 0.61, "Vzz_axis": "at 14° to its shortest bond (to O)", "isotope": "75As", "quadrupole_coupling_size_MHz": 47.7, "highest_NQR_line_MHz": 25.3}, "O1": {"Vzz_1e21_V_per_m2": 13.2, "asymmetry": 0.63, "isotope": "17O", "quadrupole_coupling_size_MHz": 8.18, "highest_NQR_line_MHz": 2.3}, "O2": {"Vzz_1e21_V_per_m2": -14.0, "asymmetry": 0.45, "isotope": "17O", "quadrupole_coupling_size_MHz": 8.66, "highest_NQR_line_MHz": 2.5}, "O3": {"Vzz_1e21_V_per_m2": -12.9, "asymmetry": 0.73, "isotope": "17O", "quadrupole_coupling_size_MHz": 7.97, "highest_NQR_line_MHz": 2.21}, "O4": {"Vzz_1e21_V_per_m2": 12.3, "asymmetry": 0.44, "isotope": "17O", "quadrupole_coupling_size_MHz": 7.64, "highest_NQR_line_MHz": 2.21}}}, "structure": {"cell": {"a": 5.847, "b": 11.99, "c": 5.442, "beta": 112.47}, "sites": [["Ag", "2a", 0, 0, 0], ["Ag", "4e", 0.363, 0.1538, 0.7015], ["As", "4e", 0.2492, 0.6215, 0.0967], ["O", "4e", -0.0089, 0.2061, 0.459], ["O", "4e", 0.2142, -0.0015, 0.7566], ["O", "4e", 0.2923, 0.5782, 0.816], ["O", "4e", 0.5194, 0.6781, 0.3054]], "relaxed_in": "r²SCAN", "starting_structure": "a guess, made by putting other elements into another crystal's structure, and relaxing or resizing it with learned potentials"}, "ground_state": {"method": "r²SCAN", "program": "dft", "energy_above_hull_meV_per_atom": 40, "magnetic_order": "ferrimagnetic"}, "notes_on_the_results": {"notes": ["By Löwdin's projections, As's p orbital along the axis of Vzz holds 0.66 electrons, and the two across it 0.67 each on average. These counts move charge from anions to cations, so they compare only between sites with like neighbours, and to about 0.03 electron. In our tests an imbalance of under 0.2 electron followed the gradient poorly.", "Where the asymmetry is near 1, Vzz's sign and axis say little.", "The remaining notes are on the crystal's structure and ground state.", "The crystal's relaxation moved far from the starting structure.", "Without a U, the gap in r²SCAN of a compound with moments on an open d shell can be several times too narrow."]}, "run_times": {"this_property": ["r²SCAN single point with electric field gradients (26 atoms, 126 k-points, spin-polarised): 41 s on 16 vCPUs (AMD EPYC).", "r²SCAN single point (26 atoms, 126 k-points, spin-polarised): 60 s on 16 vCPUs (AMD EPYC).", "Together these used 27 vCPU-minutes."]}}